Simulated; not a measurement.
{"formula": "Ga2CrVO6", "space_group": "R3", "property": "refractive index and optical absorption", "method": {"name": "r²SCAN+U by independent particles, moved to HSE06's gap, without excitons, local fields, phonons or spin–orbit coupling", "program": "dft", "known_error": "We have no test on magnets, and in our tests on 54 other crystals with direct gaps over 1.2 eV, it missed the refractive index measured below the gap by 3% on average."}, "notes": ["In a magnet one shift for all transitions is crude, and those within an ion's own shell, which colour many such crystals, are missing.", "The onsets share the error of HSE06's gap. In our tests on 44 magnetic insulators of 3d metals, HSE06 missed the measured gap, mostly an edge of absorption, by 0.7 eV on average, and was usually too wide.", "Coordinates of k are in the reciprocal axes of the conventional cell.", "The remaining notes are on the crystal's structure and ground state.", "In our tests on oxides, the gap in r²SCAN with a U missed measured ones by 0.5 eV on average, and was about as often too wide as too narrow.", "r²SCAN+U can choose the wrong magnetic order, or give one to a crystal that really has none."], "structure": {"cell": {"a": 5.021, "c": 13.543}, "sites": [["Ga", "3a", 0, 0, 0], ["Ga", "3a", 0, 0, 0.4977], ["Cr", "3a", 0, 0, 0.7038], ["V", "3a", 0, 0, 0.2074], ["O", "9b", 0.0012, 0.3055, 0.1064], ["O", "9b", 0.0053, 0.7001, 0.6073]], "relaxed_in": "r²SCAN+U (U = 1 eV on Cr and 1 eV on V)", "starting_structure": "a calculated one from the Alexandria database"}, "values": {"refractive_index_at_long_wavelengths": 2.08, "electronic_permittivity": 4.31, "refractive_index_at_589_nm": 2.13, "refractive_index_at_589_nm_by_polarisation": {"across c": 2.14, "along c": 2.12}, "birefringence_at_long_wavelengths": 0.02, "birefringence_at_589_nm": 0.021, "abbe_number": 24, "onset_of_direct_absorption_at_1_per_μm_eV": 3.14, "onset_above_band_gap_eV": 0.03, "onset_of_direct_absorption_at_10_per_μm_eV": 4.43, "direct_absorption_at_589_nm_per_μm": 0, "efficiency_of_an_ideal_solar_cell_0.5_μm_thick_by_direct_absorption_percent": 2.3}, "ground_state": {"method": "r²SCAN+U", "program": "dft", "energy_above_hull_meV_per_atom": 33, "magnetic_order": "ferromagnetic"}, "notes_on_the_results": {"notes": ["Every transition is moved up by 1.56 eV, which makes the least direct gap 3.13 eV, as in HSE06. That is also its band gap, to within 0.02 eV.", "The transition across r²SCAN+U's least direct gap, at the zone-boundary point k = (0.5, 0, 0.5), is weak: its Kane energy 2|p|²/m is 0.03 eV, as a mean over polarisations (0.03 across c and 0.01 along c). No transition at that point up to 3.0 eV higher has a mean Kane energy of 1 eV.", "The polarisations' onsets lie close together: their spread, from where one reaches 1 per μm to where all do, is 0.04 eV.", "Up to 10 eV, the mean ε₂, smoothed, has peaks of 0.68 at 3.4 eV, 2.5 at 4.6 eV, 1.9 at 5.8 eV and 6.2 at 8.4 eV.", "Sunlight (AM1.5G) offers 1.3 mA/cm² above the band gap of 3.11 eV, of which a film 500 nm thick on a mirror, with no reflection at its front, absorbs 0.9. With only the radiative loss of a perfect absorber with that gap, a film's efficiency would be 2.3%."]}, "run_times": {"this_property": ["HSE06 single point with band energies (10 atoms, 4×4×4 k-mesh, bands at 1 k-point, spin-polarised): 35 s on 16 vCPUs (AMD EPYC).", "r²SCAN+U single point with independent-particle optics, 2 runs (10 atoms, 8×8×8 k-mesh, spin-polarised): 30 s (1 k-point for the optics, 24 empty bands) and 4.6 min (35 empty bands) on 16 vCPUs (AMD EPYC).", "Together these used 91 vCPU-minutes."]}}